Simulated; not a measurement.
{"formula": "KAgUTe3", "space_group": "Cmcm", "property": "refractive index and optical absorption", "method": {"name": "r²SCAN+rVV10 by independent particles, moved to HSE06's gap, without excitons, local fields, phonons or spin–orbit coupling", "program": "dft", "known_error": "We have no test on magnets, and in our tests on 54 other crystals with direct gaps over 1.2 eV, it missed the refractive index measured below the gap by 3% on average."}, "notes": ["Spin–orbit coupling, which is left out, splits a partly filled f shell, and may change the gap and this spectrum markedly.", "The onsets share the error of HSE06's gap. We have no test on such magnets, and in our tests on four magnetic dioxides of actinides HSE06 missed the measured gap by 0.3 eV on average.", "The remaining notes are on the crystal's structure and ground state.", "A partly filled 5f shell has several states in r²SCAN, and a calculation can end in one that is up to 0.1 eV per atom above the lowest, with another gap and another ranking of the magnetic orders.", "The ground state's moments on uranium are the spins alone, without the orbital moments that spin–orbit coupling brings. The real moments on uranium, and their order, may be quite different, or they may vanish.", "With moments on an open 5f shell, the gap in r²SCAN+rVV10 was typically one to two thirds of HSE06's in our tests, both without spin–orbit coupling, which may narrow them.", "With spin–orbit coupling a gap in r²SCAN+rVV10 is usually too narrow, so it needn't be nearer the real one than the gap without.", "r²SCAN+rVV10 can choose the wrong magnetic order, or give one to a crystal that really has none."], "caution": "Some of these results are doubtful; see the notes after them.", "structure": {"cell": {"a": 4.424, "b": 15.362, "c": 11.497}, "sites": [["K", "4c", 0, 0.2463, 0.25], ["Ag", "4c", 0, 0.537, 0.25], ["U", "4a", 0, 0, 0], ["Te", "4c", 0, 0.9257, 0.25], ["Te", "8f", 0, 0.364, 0.5499]], "relaxed_in": "r²SCAN+rVV10", "starting_structure": "a calculated one from the Open Quantum Materials Database"}, "values": {"refractive_index_at_long_wavelengths": 2.7, "electronic_permittivity": 7.31, "refractive_index_at_589_nm": 3.02, "refractive_index_at_589_nm_by_polarisation": {"along a": 3.13, "along b": 2.8, "along c": 3.24}, "birefringence_at_long_wavelengths": 0.303, "birefringence_at_589_nm": 0.444, "abbe_number": null, "onset_of_direct_absorption_at_1_per_μm_eV": 1.92, "onset_above_band_gap_eV": 0.47, "onset_of_direct_absorption_at_10_per_μm_eV": 2.04, "direct_absorption_at_589_nm_per_μm": 13, "efficiency_of_an_ideal_solar_cell_0.5_μm_thick_by_direct_absorption_percent": 18.1}, "ground_state": {"method": "r²SCAN+rVV10", "program": "dft", "energy_above_hull_meV_per_atom": 0, "magnetic_order": "antiferromagnetic"}, "notes_on_the_results": {"notes": ["Every transition is moved up by 1.13 eV, which makes the least direct gap 1.67 eV, as in HSE06. The band gap in HSE06 is 1.45 eV, and without phonons nothing is absorbed between the two.", "The transition across r²SCAN+rVV10's least direct gap is forbidden or nearly so: its Kane energy 2|p|²/m is under 0.01 eV. The first transition at that point whose mean Kane energy is 1 eV or more lies 2.67 eV higher.", "Some polarisation reaches 1 per μm at 1.91 eV, and at 2.01 eV all of them do, a spread of 0.10 eV. By axis, it is first reached at 1.93 eV along a, 2.01 eV along b and 1.91 eV along c.", "Up to 9 eV, the mean ε₂, smoothed by 0.1 eV, has 6 peaks, of which the lowest in energy and the most prominent are 2.5 at 2.1 eV, 5.6 at 3.1 eV, 8.0 at 4.2 eV and 7.8 at 6.0 eV.", "Light of 589 nm lies above the direct gap, so the index there is the real part of a complex one, which we haven't tested and which can change fast with the wavelength. The mean index rises by 0.0541 from 656 to 486 nm, for an Abbe number of 36.9, which doesn't count, since the crystal absorbs at or near those wavelengths.", "Sunlight (AM1.5G) offers 30.7 mA/cm² above the band gap of 1.45 eV, of which a film 500 nm thick on a mirror, with no reflection at its front, absorbs 17.2 by direct transitions. With only the radiative loss of a perfect absorber with that gap, a film's efficiency would be 18.1%. That is as uncertain as the absorption near the edge.", "The shift exceeds the gap that it corrects, so the strength of the absorption near the edge is uncertain. Where that absorption is strong, the index is uncertain too, even at long wavelengths. In a magnet one shift for all transitions is crude, and those within an ion's own shell, which colour many such crystals, are missing. With uranium, spin–orbit coupling could lower the edge by anything from almost nothing to about 1.2 eV, and no value from this spectrum is corrected for that. If p, d or f levels of uranium and Te form a band edge, spin–orbit coupling mixes them, which can brighten a weak or forbidden transition, though not one that parity forbids, and can shrink the spread between polarisations. r²SCAN+rVV10 misplaces the f levels of uranium, so the transitions from or to them are unreliable.", "The remaining notes are on the crystal's structure and ground state.", "The ground state's band edges weren't searched for again with spin–orbit coupling, so its gap with that may be too wide."]}, "run_times": {"this_property": ["HSE06 single point with band energies, 2 runs (24 atoms, 12 k-points, bands at 8 k-points, spin-polarised): 96 to 98 min each on 32 vCPUs (Intel Xeon).", "PBEsol+U single point, 2 runs (24 atoms, 4 k-points, spin-polarised): 64 s to 13 min each on 4 vCPUs (Intel Xeon).", "PBEsol+U search for the lowest filling of the orbitals (24 atoms, 4 k-points, spin-polarised, light settings): 15 min on 4 vCPUs (Intel Xeon).", "r²SCAN+rVV10 single point with independent-particle optics, with its SCF unconverged, 2 runs (24 atoms, 72 k-points, spin-polarised): 15 min (183 empty bands) and 17 min (1 k-point for the optics, 87 empty bands) on 16 vCPUs (Intel Xeon).", "r²SCAN+rVV10 single point with independent-particle optics, 2 runs (24 atoms, 72 k-points, spin-polarised): 18 min (1 k-point for the optics, 87 empty bands) and 94 min (183 empty bands, k·p interpolation between the k-points) on 32 vCPUs (Intel Xeon).", "Together these used 173 vCPU-hours."]}}